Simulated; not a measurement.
{"material": "amorphous SiO₂/largely crystalline HfO₂ with an oxide layer of 75% Al and 25% Li", "family": "dipole layers between amorphous silica and largely crystalline hafnia", "design": {"dopant": "Al", "codopant": "Li", "share": 25}, "added_cations_1e14_per_cm2": {"Al": 5.44, "Li": 1.81}, "method": "Learned potentials made this structure. NEP89 quenched the two films, and PET-MAD relaxed them, and then, with every mass set to 25 u, melted the middle of the stack at 5000 K, held it at 3200 K for 4.5 ps, cooled it to 1400 K in 9 ps and then to 100 K, and relaxed it. r²SCAN at 500 eV (PAW, Γ point, dipole correction) then relaxed it for up to 12 steps, towards 0.12 eV/Å. Atoms tagged 0 stayed where the potentials put them, and those tagged 2 moved as one body. The undoped stacks' and crystalline oxides' values were calculated beforehand in the DFT code, with the same PAW files. A threshold shift is the vacuum step of a blank, which is the same stack with a layer of HfO₂, less this stack's.", "check_against_measurements": "This method missed its check: for six elements, differences between mean shifts were 0.32 V off, where 0.25 was allowed and predicting no change gives 0.44. That supports a large change's direction, and not its size. The other quantities are unchecked. Measured with Al alone, in other stacks: +40 mV for each 10¹⁴/cm² (Suarez-Segovia et al., IEEE Electron Device Letters), and +0.12 V for 0.56 nm of its oxide (Zheng et al., IEEE Transactions on Electron Devices, 2022). No measured shift was compared for Li.", "limits": "There is no silicon channel, gate metal or fixed charge, and the layer was put at the interface by hand. The potentials have no explicit long-range electrostatics. PET-MAD's energies favour large dipoles more than r²SCAN's do, so it probably exaggerates differences between layers. The slab's free faces can set its gap. The melt's height is fixed by an assumed volume for each oxide, which the added thickness mostly repeats.", "note": "This is one small glass. Its step scatters from glass to glass by 0.6 to 1.2 V, depending on the layer, so only the mean of many is a prediction. A state's shares are as the DFT code divides it among the atoms, and another division would give other shares.", "zero_of_the_shifts": "The blank only adds HfO₂ to HfO₂, which should shift nothing, yet its vacuum step lies 0.26 ± 0.05 V from that of the stack with no layer, for an unknown cause. So the zero of these shifts is unsure by about that much, and those from the blank were mostly more negative than the measured ones.", "threshold_shift_of_all_cells_V": {"mean": -0.305, "standard_error": 0.081, "cells": 128, "mean_from_the_stack_with_no_layer": -0.041}, "r2SCAN": {"vacuum_step_hafnia_less_silica_eV": 0.349, "slab_gap_eV": 2.731, "highest_filled_state_shares": {"O": 0.94, "Si": 0.0, "Hf": 0.05, "Al": 0.01, "Li": 0.01}, "lowest_empty_state_shares": {"O": 0.54, "Si": 0.41, "Hf": 0.0, "Al": 0.05, "Li": 0.0}, "threshold_shift_V": -1.994, "largest_force_left_eV_per_angstrom": 0.787, "dopants": {"Al": {"effective_coordination_number": 4.06, "oxygen_bond_angstrom": 1.772, "share_of_its_oxygens_on_Si": 0.63, "share_of_its_oxygens_on_Hf": 0.37}, "Li": {"effective_coordination_number": 3.45, "oxygen_bond_angstrom": 1.931, "share_of_its_oxygens_on_Si": 0.0, "share_of_its_oxygens_on_Hf": 0.86}}, "Si_O_Si_bridges": 39, "oxygens_on_one_Si": 17, "O_O_bonds": 0}, "structure_from_the_learned_potentials": {"cell_angstrom": [10.5, 10.5, 28.0], "elements": "O Si Si O O Si Si O O Si O O Si O O O O O Si O O O O O O O O O Si O O Si O O O Si Si O O O Si O O O Si O O Si O O Si Si Si O Si O O O O Si O O Si Si Si O Si Si O O O O O O Hf O Hf Hf O O O O Hf Hf O Hf O O O O O O Hf Hf O O Hf Hf O O Hf O O Hf Hf O O O O Hf Hf O O Hf O O Hf O O O O O Hf O O Hf O Hf O Hf O O O O Hf O O O Hf O O O O Hf Al O Al Li Li Al O O O O Al O Al O O Al O O", "tags": "011101000001011010001111010101010000000011110111101000111001010111011001112211222121221112221211221122122221111211211122121212111222221211221121111111111111111111", "positions_angstrom": [[0.079, 10.281, 7.668], [7.832, 5.553, 13.966], [7.112, 5.802, 10.943], [1.138, 3.914, 9.823], [1.404, 2.57, 7.464], [6.868, 3.198, 9.216], [5.028, 10.358, 7.032], [2.867, 2.865, 5.354], [10.083, 4.404, 7.688], [9.795, 4.608, 6.076], [2.537, 8.238, 8.437], [8.177, 2.636, 10.048], [1.362, 2.436, 5.843], [8.489, 8.614, 12.234], [4.349, 0.311, 10.889], [9.0, 10.304, 5.509], [7.724, 7.115, 10.221], [5.268, 10.115, 8.612], [1.043, 3.939, 8.264], [8.203, 4.44, 5.725], [8.942, 9.2, 9.502], [5.643, 6.147, 11.512], [8.671, 1.186, 12.228], [3.171, 1.204, 14.455], [4.459, 1.349, 6.729], [0.739, 0.467, 13.731], [0.972, 0.906, 5.452], [4.595, 8.175, 10.148], [0.024, 10.211, 6.031], [1.819, 4.565, 12.238], [4.045, 9.175, 6.5], [4.544, 1.921, 11.046], [6.815, 3.069, 7.508], [0.403, 8.743, 5.51], [2.076, 5.134, 7.869], [9.358, 0.05, 8.72], [3.682, 5.298, 8.091], [0.218, 3.483, 5.316], [10.279, 6.094, 5.627], [7.656, 1.917, 5.39], [4.326, 6.734, 10.822], [1.448, 6.312, 13.938], [7.947, 5.443, 12.289], [2.986, 2.505, 11.083], [0.621, 7.326, 6.25], [3.86, 5.63, 9.671], [6.344, 5.178, 14.44], [5.198, 9.663, 10.14], [6.689, 9.601, 10.72], [2.228, 7.192, 6.039], [1.575, 1.434, 14.694], [4.264, 2.882, 6.2], [7.805, 0.562, 6.254], [8.265, 0.832, 7.799], [9.337, 1.906, 10.963], [5.496, 2.503, 9.825], [6.92, 4.751, 9.707], [6.435, 10.212, 6.25], [4.238, 3.925, 7.458], [5.2, 8.406, 15.468], [4.31, 6.599, 7.338], [0.989, 7.0, 10.495], [3.308, 7.849, 7.048], [1.574, 3.294, 11.237], [1.247, 7.468, 9.032], [10.038, 0.973, 9.842], [7.058, 3.302, 5.938], [7.992, 8.636, 10.719], [3.245, 6.954, 11.949], [5.545, 3.432, 5.321], [0.199, 7.421, 7.834], [9.214, 1.853, 14.844], [9.797, 7.261, 18.905], [3.986, 4.111, 14.178], [4.12, 3.726, 21.158], [0.238, 3.729, 22.633], [5.603, 8.797, 18.488], [4.815, 2.27, 14.36], [5.535, 5.481, 20.675], [3.006, 5.476, 20.87], [2.68, 0.225, 22.681], [6.728, 3.455, 18.53], [6.784, 1.975, 22.259], [0.116, 5.296, 18.372], [8.257, 5.477, 20.871], [6.784, 8.975, 22.259], [5.957, 8.854, 14.118], [1.994, 6.0, 17.952], [10.346, 6.637, 16.541], [7.929, 7.225, 22.682], [5.489, 3.729, 22.63], [5.533, 1.979, 20.673], [2.902, 0.183, 17.29], [1.535, 8.974, 22.26], [4.949, 5.104, 16.927], [1.59, 3.501, 18.702], [1.534, 5.475, 22.261], [4.121, 7.227, 21.16], [1.723, 8.815, 17.038], [7.919, 5.454, 17.488], [1.534, 1.976, 22.259], [0.239, 0.229, 22.632], [4.364, 3.854, 19.106], [9.372, 3.726, 21.159], [9.371, 7.228, 21.159], [0.238, 7.231, 22.635], [0.284, 1.98, 20.675], [1.367, 1.227, 16.298], [9.594, 0.274, 19.144], [8.36, 7.339, 17.099], [6.123, 5.427, 18.569], [3.007, 8.975, 20.871], [1.157, 3.069, 14.431], [7.983, 0.596, 16.318], [7.93, 0.225, 22.681], [1.508, 0.344, 18.675], [0.128, 2.037, 18.483], [4.401, 9.445, 16.476], [2.679, 7.223, 22.683], [3.006, 1.978, 20.87], [7.103, 7.455, 18.79], [8.256, 8.977, 20.87], [3.077, 4.164, 17.625], [2.68, 3.725, 22.684], [9.103, 9.3, 17.108], [9.37, 0.227, 21.157], [10.451, 3.932, 16.822], [5.499, 1.952, 18.54], [4.258, 0.102, 18.953], [4.12, 0.227, 21.158], [5.488, 0.23, 22.631], [0.285, 5.481, 20.676], [8.256, 1.977, 20.869], [5.488, 7.23, 22.634], [0.14, 9.21, 18.498], [0.285, 8.98, 20.675], [8.978, 1.873, 17.318], [6.416, 8.069, 16.542], [6.785, 5.475, 22.26], [5.535, 8.979, 20.676], [4.517, 7.239, 18.951], [6.593, 0.365, 17.816], [7.93, 3.725, 22.683], [1.718, 6.933, 16.127], [1.672, 6.379, 12.169], [4.174, 7.146, 15.228], [9.504, 0.582, 13.662], [7.781, 2.641, 13.898], [8.333, 3.618, 17.712], [9.987, 3.382, 15.266], [2.542, 5.043, 15.794], [8.178, 7.047, 14.581], [5.28, 2.195, 12.458], [8.486, 9.958, 14.562], [2.18, 4.563, 14.12], [0.161, 2.621, 11.655], [4.783, 5.45, 15.194], [9.544, 3.717, 19.146], [3.94, 2.14, 17.112], [7.693, 8.597, 13.811], [6.494, 1.746, 15.235], [8.864, 4.403, 14.415]]}, "structure_after_r2SCAN": {"cell_angstrom": [10.5, 10.5, 28.0], "elements": "O Si Si O O Si Si O O Si O O Si O O O O O Si O O O O O O O O O Si O O Si O O O Si Si O O O Si O O O Si O O Si O O Si Si Si O Si O O O O Si O O Si Si Si O Si Si O O O O O O Hf O Hf Hf O O O O Hf Hf O Hf O O O O O O Hf Hf O O Hf Hf O O Hf O O Hf Hf O O O O Hf Hf O O Hf O O Hf O O O O O Hf O O Hf O Hf O Hf O O O O Hf O O O Hf O O O O Hf Al O Al Li Li Al O O O O Al O Al O O Al O O", "tags": "011101000001011010001111010101010000000011110111101000111001010111011001112211222121221112221211221122122221111211211122121212111222221211221121111111111111111111", "positions_angstrom": [[0.079, 10.281, 7.668], [7.893, 5.479, 13.643], [7.021, 5.846, 10.74], [1.123, 3.892, 9.815], [1.404, 2.57, 7.464], [6.808, 3.195, 9.206], [5.028, 10.358, 7.032], [2.867, 2.865, 5.354], [10.083, 4.404, 7.688], [9.795, 4.608, 6.076], [2.537, 8.238, 8.437], [8.201, 2.765, 9.966], [1.362, 2.436, 5.843], [8.49, 8.453, 12.049], [4.288, 0.264, 10.888], [9.0, 10.304, 5.509], [7.553, 7.155, 9.954], [5.268, 10.115, 8.612], [1.043, 3.939, 8.264], [8.203, 4.44, 5.725], [8.952, 9.195, 9.453], [5.626, 6.188, 11.479], [8.571, 1.041, 11.924], [2.985, 0.844, 14.354], [4.459, 1.349, 6.729], [0.54, 0.367, 13.537], [0.972, 0.906, 5.452], [4.56, 8.174, 10.11], [0.024, 10.211, 6.031], [1.859, 4.514, 12.192], [4.045, 9.175, 6.5], [4.516, 1.866, 11.125], [6.815, 3.069, 7.508], [0.403, 8.743, 5.51], [2.076, 5.134, 7.869], [9.358, 0.05, 8.72], [3.682, 5.298, 8.091], [0.218, 3.483, 5.316], [10.279, 6.094, 5.627], [7.656, 1.917, 5.39], [4.29, 6.747, 10.803], [1.389, 6.231, 13.822], [7.968, 5.472, 11.976], [2.943, 2.433, 11.057], [0.621, 7.326, 6.25], [3.842, 5.622, 9.664], [6.491, 4.8, 14.162], [5.168, 9.655, 10.136], [6.671, 9.605, 10.678], [2.228, 7.192, 6.039], [1.426, 1.282, 14.501], [4.264, 2.882, 6.2], [7.805, 0.562, 6.254], [8.265, 0.832, 7.799], [9.312, 1.943, 10.856], [5.504, 2.448, 9.901], [6.735, 4.777, 9.557], [6.435, 10.212, 6.25], [4.238, 3.925, 7.458], [5.117, 8.259, 15.077], [4.31, 6.599, 7.338], [0.948, 6.965, 10.465], [3.308, 7.849, 7.048], [1.553, 3.244, 11.222], [1.24, 7.481, 9.031], [10.062, 1.048, 9.741], [7.058, 3.302, 5.938], [7.932, 8.601, 10.578], [3.18, 6.945, 11.892], [5.545, 3.432, 5.321], [0.199, 7.421, 7.834], [8.996, 1.901, 14.458], [9.557, 7.166, 18.556], [3.92, 3.956, 14.225], [3.995, 3.523, 20.753], [0.113, 3.525, 22.228], [5.388, 8.574, 18.103], [4.601, 2.044, 14.591], [5.411, 5.278, 20.271], [2.881, 5.272, 20.465], [2.555, 0.021, 22.276], [6.739, 3.197, 18.091], [6.659, 1.772, 21.854], [-0.252, 5.181, 17.979], [8.132, 5.273, 20.466], [6.66, 8.771, 21.854], [5.84, 8.804, 13.738], [1.586, 6.265, 17.805], [10.102, 6.572, 16.134], [7.804, 7.021, 22.278], [5.364, 3.526, 22.226], [5.408, 1.775, 20.268], [2.816, 0.046, 16.897], [1.41, 8.77, 21.855], [5.019, 5.027, 16.66], [1.584, 3.477, 18.187], [1.41, 5.271, 21.856], [3.996, 7.023, 20.755], [1.541, 8.792, 16.562], [8.037, 5.293, 17.272], [1.41, 1.772, 21.854], [0.114, 0.025, 22.227], [4.331, 3.611, 18.722], [9.247, 3.522, 20.754], [9.246, 7.024, 20.754], [0.113, 7.027, 22.23], [0.159, 1.776, 20.27], [1.164, 1.168, 16.099], [9.533, 0.09, 18.744], [8.194, 7.248, 16.754], [6.18, 5.142, 18.282], [2.882, 8.772, 20.466], [1.166, 2.935, 14.208], [7.892, 0.382, 16.118], [7.805, 0.021, 22.276], [1.48, 0.158, 18.346], [0.151, 1.896, 18.073], [4.246, 9.206, 16.113], [2.554, 7.019, 22.278], [2.881, 1.774, 20.465], [6.865, 7.204, 18.392], [8.131, 8.773, 20.466], [2.943, 4.756, 17.698], [2.556, 3.522, 22.279], [8.995, 9.121, 16.743], [9.245, 0.023, 20.753], [10.257, 3.826, 16.448], [5.421, 1.757, 18.148], [4.141, -0.103, 18.558], [3.995, 0.023, 20.753], [5.363, 0.027, 22.226], [0.161, 5.277, 20.271], [8.132, 1.774, 20.464], [5.363, 7.026, 22.229], [0.066, 9.056, 18.151], [0.16, 8.776, 20.27], [8.996, 1.647, 16.956], [6.339, 8.013, 16.159], [6.66, 5.271, 21.855], [5.41, 8.776, 20.271], [4.236, 7.016, 18.544], [6.519, 0.085, 17.578], [7.806, 3.521, 22.278], [1.441, 6.917, 15.831], [1.626, 6.313, 12.09], [4.281, 6.893, 14.79], [9.319, 0.551, 13.416], [7.352, 2.592, 13.767], [8.342, 3.383, 17.234], [9.935, 3.304, 14.864], [2.332, 5.0, 15.793], [7.991, 6.974, 14.327], [5.152, 2.088, 12.578], [8.339, 9.899, 14.289], [2.168, 4.484, 14.098], [0.109, 2.614, 11.624], [4.972, 5.273, 14.923], [9.454, 3.482, 18.752], [4.04, 1.783, 16.607], [7.58, 8.531, 13.549], [6.392, 1.576, 15.15], [9.144, 4.536, 13.967]]}, "run_times": ["melt and quench of 2 cells with the learned potential PET-MAD, 64 runs (162 atoms): 2,732 to 5,122 s each on 4 vCPUs (AMD EPYC, Intel Xeon).", "r²SCAN relaxation, 128 runs (162 atoms): 128 to 1,038 s each on 16 vCPUs (AMD EPYC, Intel Xeon).", "HSE06 single point, 4 runs (162 atoms): 562 to 957 s each on 16 vCPUs (AMD EPYC, Intel Xeon)."]}